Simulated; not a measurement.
{"formula": "ZrCoCuSi2", "space_group": "I-4m2", "property": "band gap", "method": {"name": "HSE06, without phonons or spin–orbit coupling", "program": "dft", "known_error": "In our tests HSE06 closed several narrow gaps, of up to 0.3 eV, and an optical one of 0.75 eV. A zero can also be false where the real crystal has a lower symmetry."}, "notes": ["The remaining notes are on the crystal's structure and ground state.", "r²SCAN puts the magnetic metals Cr, Fe and Co too low in energy beside many of their compounds, so one that has been made can seem unstable, most of all where that element is among its competing phases.", "r²SCAN can give a metal moments that are too large, or that the real one lacks, and can choose the wrong order."], "structure": {"cell": {"a": 3.716, "c": 10.011}, "sites": [["Zr", "2a", 0, 0, 0], ["Co", "2c", 0, 0.5, 0.25], ["Cu", "2d", 0, 0.5, 0.75], ["Si", "4e", 0, 0, 0.3842]], "relaxed_in": "r²SCAN", "starting_structure": "a calculated one from the Alexandria database"}, "values": {"band_gap_eV": 0.0}, "ground_state": {"method": "r²SCAN", "program": "dft", "energy_above_hull_meV_per_atom": 21, "band_gap_eV": 0.0, "magnetic_order": "antiferromagnetic"}, "run_times": {"this_property": ["HSE06 single point with band energies (10 atoms, 147 k-points, bands at 14 k-points, spin-polarised): 62 s on 16 vCPUs (AMD EPYC).", "HSE06 single point (10 atoms, 147 k-points, spin-polarised): 39 s on 16 vCPUs (AMD EPYC).", "Together these used 27 vCPU-minutes."]}}